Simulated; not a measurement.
{"formula": "K2Cd2Te2Se", "space_group": "C2/m", "property": "Bader charges", "method": {"name": "r²SCAN+rVV10, with Bader's analysis of the density", "program": "our DFT code", "known_error": "In our tests on over 100 crystals, our DFT code's and VASP's mean charges of an element differed by 0.01 e in the median, and by about 0.3 e at most, in perchlorates, where our DFT code's match a calculation with all the electrons."}, "notes": ["A Bader charge is not an oxidation state: in a salt it's usually smaller, and in an alloy it also counts how the atoms share the space.", "Our own script averages the atoms' charges, and gives any maximum of the density on a bond between two like atoms of a non-metal or metalloid to those atoms.", "The values leave out spin–orbit coupling.", "The remaining notes are on the crystal's structure and ground state.", "The gap in r²SCAN+rVV10 is typically 20 to 30% too narrow, by our tests.", "With spin–orbit coupling a gap in r²SCAN+rVV10 is usually too narrow, so it needn't be nearer the real one than the gap without."], "structure": {"cell": {"a": 14.835, "b": 4.559, "c": 8.277, "beta": 121.91}, "sites": [["K", "4i", 0.4388, 0, 0.6846], ["Cd", "4i", 0.194, 0, 0.0798], ["Te", "4i", 0.1823, 0, 0.7143], ["Se", "2a", 0, 0, 0]], "relaxed_in": "r²SCAN+rVV10", "starting_structure": "a calculated one from the Alexandria database"}, "values": {"mean_charges_e": {"K": 0.82, "Cd": 0.64, "Te": -0.88, "Se": -1.15}, "mean_basin_volumes_Å3": {"K": 23.6, "Cd": 23.1, "Te": 52.2, "Se": 39.8}}, "ground_state": {"method": "r²SCAN+rVV10", "program": "our DFT code", "energy_above_hull_meV_per_atom": 19, "magnetic_order": "none"}, "run_times": {"this_property": ["Our DFT code, r²SCAN+rVV10 single point with Bader charges (7 atoms, 189 k-points): 41 s on 4 vCPUs (Intel Xeon)."]}}